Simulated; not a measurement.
{"formula": "Mg3MnSe4", "space_group": "P-43m", "property": "band gap", "method": {"name": "HSE06, without phonons or spin–orbit coupling", "program": "dft", "known_error": "In our tests on eight chalcogenides of divalent manganese, HSE06 missed the measured gap by 0.3 eV on average, and was about 1 eV too narrow in the one oxide."}, "notes": ["Whether the gap is direct is judged in the zone of the magnetic cell, which is twice as large as the crystal's primitive cell and folds its bands.", "Excitations within a partly filled d shell can absorb light far below this gap.", "The remaining notes are on the crystal's structure and ground state.", "r²SCAN+rVV10 can choose the wrong magnetic order, or give one to a crystal that really has none."], "structure": {"cell": {"a": 5.908}, "sites": [["Mg", "3c", 0, 0.5, 0.5], ["Mn", "1a", 0, 0, 0], ["Se", "4e", 0.2482, 0.2482, 0.2482]], "relaxed_in": "r²SCAN+rVV10", "starting_structure": "a calculated one, made by putting other elements into a structure from the Materials Project or the Crystallography Open Database and relaxing it with the learned potential PET-OMat"}, "values": {"band_gap_eV": 3.3, "gap_type": "indirect", "least_direct_gap_eV": 3.33}, "ground_state": {"method": "r²SCAN+rVV10", "program": "dft", "energy_above_hull_meV_per_atom": 33, "band_gap_eV": 2.73, "magnetic_order": "antiferromagnetic"}, "run_times": {"this_property": ["HSE06 single point (16 atoms, 16 k-points, spin-polarised): 23 s on 16 vCPUs (AMD EPYC)."]}}